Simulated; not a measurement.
{"formula": "VIr", "space_group": "Cmcm", "property": "orbital make-up of the electronic states", "method": {"name": "r²SCAN, with Löwdin's projections of the states", "program": "our DFT code", "known_error": "In our tests on 61 crystals, our DFT code and VASP agreed within 0.05 eV on a centre and 1 point on a share nine times in ten, but another choice of orbitals often changes a share by 10 to 60% of itself, and typically moves a centre by 0.1 eV, or by 0.3 for an early metal's d and 0.7 for a metal's p."}, "notes": ["Our DFT code projects the states on free atoms' orbitals, made orthogonal by Löwdin's method, and our own script averages over energy, so counts and shares are approximate.", "A shell's centre is the mean energy of the middle 80% of its filled states, over all its element's atoms, and its marks are the means around their 10% and 90% points. Its count includes its share of the bonds, so a formally empty shell has one too.", "Energies are from the Fermi level, and states are counted down to −12 eV, or −17 for V 3d. A shell may have gaps between its marks, so its centre is a mean and needn't be a level. Weight in a distant band can pull a mark far out, and the centre too.", "Densities of states are of both spins, and are converged to about 5%, except beside narrow peaks and in dips. Those at the Fermi level are averaged over about 0.1 eV, so beside a steep edge they take in its tail.", "The rest of the states lies in shells that aren't named, such as most elements' outer s, or in no orbital, as between the atoms. Most metals' empty p shells aren't projected on, so their neighbours' counts and shares take in part of that weight.", "These states are calculated without spin–orbit coupling, which would split Ir 5d."], "caution": "The crystal's structure or ground state is in some doubt; see the notes after the results.", "structure": {"cell": {"a": 6.969, "b": 7.753, "c": 4.048}, "sites": [["V", "4c", 0, 0.0918, 0.25], ["V", "4c", 0, 0.6678, 0.25], ["Ir", "8g", 0.2181, 0.3756, 0.25]], "relaxed_in": "r²SCAN", "starting_structure": "a calculated one from the Materials Project"}, "values": {"filled_shells": {"V 3d": {"electrons_per_atom": 3.9, "centre_eV": -2.67, "lower_mark_eV": -5.7, "upper_mark_eV": -0.7}, "Ir 5d": {"electrons_per_atom": 7.9, "centre_eV": -4.05, "lower_mark_eV": -6.0, "upper_mark_eV": -1.8}}, "states_at_the_fermi_level_per_eV_per_atom": 0.34, "mean_states_per_eV_per_atom_in_ranges_from_the_fermi_level": {"−1.5 to 0 eV": 0.75, "−0.3 to 0 eV": 0.21, "0 to 0.3 eV": 0.98, "0 to 1.5 eV": 1.49}, "shares_at_the_fermi_level_percent": {"V 3d": 74, "Ir 5d": 22, "the rest": 5}, "states_at_the_fermi_level_per_eV_per_atom_of_its_element": {"V 3d": 0.5, "Ir 5d": 0.15}}, "ground_state": {"method": "r²SCAN", "program": "our DFT code", "energy_above_hull_meV_per_atom": 12, "magnetic_order": "none"}, "notes_on_the_results": {"notes": ["Within 1.5 eV of the Fermi level the density of states, per eV and atom and averaged over about 0.1 eV, is highest (1.71) at +1.20 eV. Within 1.5 eV of the Fermi level it is lowest (0.21) at −0.15 eV.", "The remaining notes are on the crystal's structure and ground state.", "The crystal lies 12 meV per atom above another structure of this formula, a measured one (COD 2310206) in space group Cmmm."]}, "run_times": {"this_property": ["Our DFT code, r²SCAN single point with density of states (8 atoms, 441 k-points, 2,704-point k-mesh for the density of states): 13 s on 16 vCPUs (AMD EPYC)."]}}